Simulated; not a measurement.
{"material": "amorphous SiO₂/largely crystalline HfO₂ with an oxide layer of 75% Ga and 25% Te", "family": "dipole layers between amorphous silica and largely crystalline hafnia", "design": {"dopant": "Te", "codopant": "Ga", "share": 75}, "added_cations_1e14_per_cm2": {"Ga": 5.44, "Te": 1.81}, "method": "Learned potentials made this structure. NEP89 quenched the two films, and PET-MAD relaxed them, and then, with every mass set to 25 u, melted the middle of the stack at 5000 K, held it at 3200 K for 4.5 ps, cooled it to 1400 K in 9 ps and then to 100 K, and relaxed it. r²SCAN at 500 eV (PAW, Γ point, dipole correction) then relaxed it for up to 12 steps, towards 0.12 eV/Å. Atoms tagged 0 stayed where the potentials put them, and those tagged 2 moved as one body. The undoped stacks' and crystalline oxides' values were calculated beforehand in the DFT code, with the same PAW files. A threshold shift is the vacuum step of a blank, which is the same stack with a layer of HfO₂, less this stack's.", "check_against_measurements": "This method missed its check: for six elements, differences between mean shifts were 0.32 V off, where 0.25 was allowed and predicting no change gives 0.44. That supports a large change's direction, and not its size. The other quantities are unchecked. No measured shift was compared for Ga. No measured shift was compared for Te.", "limits": "There is no silicon channel, gate metal or fixed charge, and the layer was put at the interface by hand. The potentials have no explicit long-range electrostatics. PET-MAD's energies favour large dipoles more than r²SCAN's do, so it probably exaggerates differences between layers. The slab's free faces can set its gap. The melt's height is fixed by an assumed volume for each oxide, which the added thickness mostly repeats.", "note": "This is one small glass. Its step scatters from glass to glass by 0.6 to 1.2 V, depending on the layer, so only the mean of many is a prediction. A state's shares are as the DFT code divides it among the atoms, and another division would give other shares.", "zero_of_the_shifts": "The blank only adds HfO₂ to HfO₂, which should shift nothing, yet its vacuum step lies 0.26 ± 0.05 V from that of the stack with no layer, for an unknown cause. So the zero of these shifts is unsure by about that much, and those from the blank were mostly more negative than the measured ones. This layer's mean shift is negative from the blank and positive from the stack with no layer, so the calculation doesn't show which way it moves a threshold.", "threshold_shift_of_all_cells_V": {"mean": -0.071, "standard_error": 0.067, "cells": 128, "mean_from_the_stack_with_no_layer": 0.193}, "r2SCAN": {"vacuum_step_hafnia_less_silica_eV": -1.843, "slab_gap_eV": 3.696, "highest_filled_state_shares": {"O": 0.95, "Si": 0.0, "Hf": 0.05, "Ga": 0.0, "Te": 0.0}, "lowest_empty_state_shares": {"O": 0.46, "Si": 0.03, "Hf": 0.01, "Ga": 0.02, "Te": 0.48}, "threshold_shift_V": 0.505, "largest_force_left_eV_per_angstrom": 0.105, "dopants": {"Ga": {"effective_coordination_number": 4.07, "oxygen_bond_angstrom": 1.859, "share_of_its_oxygens_on_Si": 0.59, "share_of_its_oxygens_on_Hf": 0.45}, "Te": {"effective_coordination_number": 2.94, "oxygen_bond_angstrom": 1.89, "share_of_its_oxygens_on_Si": 0.67, "share_of_its_oxygens_on_Hf": 0.0}}, "Si_O_Si_bridges": 38, "oxygens_on_one_Si": 20, "O_O_bonds": 0}, "structure_from_the_learned_potentials": {"cell_angstrom": [10.5, 10.5, 29.0], "elements": "O Si O O O O Si O O O Si O O O Si O O Si O Si O Si O O O Si O Si Si O Si Si O O O O Si O O O O O Si O O O O O Si Si Si Si O O O O O O O O Si O O Si Si Si O O Si O Si O Hf O O O Hf Hf Hf O O O Hf Hf O O O Hf Hf O O Hf O O O O Hf O O Hf Hf Hf O O O O O O Hf O Hf O O O O O Hf O Hf Hf O Hf O Hf O O O O O O Hf O Hf O O O O O Hf Hf O O O O O Ga O O O O O Ga O O Te O Ga O O Ga Ga Ga O O Te", "tags": "101011110110010110111010100010111101110000100001001010100100000101101100222222211122122112121111122112221122211121212121212121212211221212111211111111111111111111111", "positions_angstrom": [[10.316, 4.057, 14.453], [9.276, 6.598, 8.763], [4.68, 1.061, 10.305], [2.996, 5.014, 5.046], [8.968, 2.855, 9.999], [8.822, 8.292, 11.886], [6.862, 4.338, 16.387], [0.164, 10.127, 12.18], [1.563, 6.036, 6.777], [8.886, 6.247, 10.313], [1.207, 0.803, 11.82], [9.256, 2.443, 7.33], [2.486, 1.594, 8.77], [8.286, 10.436, 13.215], [8.118, 1.306, 7.219], [2.451, 0.084, 11.106], [3.91, 3.752, 11.103], [5.619, 5.34, 8.317], [3.601, 8.341, 14.241], [3.276, 0.545, 9.79], [9.478, 4.411, 18.175], [3.418, 9.474, 7.3], [7.876, 3.554, 13.336], [8.483, 7.932, 8.244], [6.89, 2.129, 11.287], [4.455, 5.193, 5.749], [5.246, 6.572, 5.386], [1.819, 4.564, 6.113], [9.288, 0.551, 16.637], [4.248, 5.209, 7.407], [8.835, 4.637, 14.049], [0.064, 3.106, 10.081], [2.078, 4.825, 13.102], [0.002, 6.208, 16.439], [0.328, 7.123, 8.709], [8.804, 5.917, 13.075], [9.088, 9.893, 11.942], [0.422, 4.265, 11.151], [0.644, 3.569, 8.617], [4.739, 2.2, 7.463], [10.146, 8.079, 6.335], [4.772, 8.794, 6.724], [9.358, 6.783, 11.783], [6.522, 4.073, 7.798], [7.016, 1.912, 6.185], [3.622, 9.763, 8.903], [6.17, 6.789, 7.845], [8.602, 0.214, 10.635], [5.922, 2.996, 6.707], [5.887, 7.631, 6.471], [7.907, 1.61, 10.139], [8.675, 8.676, 6.819], [1.57, 1.68, 13.112], [8.685, 10.321, 6.868], [0.62, 1.737, 10.656], [0.257, 4.085, 6.01], [2.465, 3.141, 6.634], [9.931, 2.011, 16.414], [2.119, 8.528, 7.153], [7.323, 1.287, 8.634], [10.026, 3.853, 7.464], [3.101, 0.407, 6.567], [5.366, 3.873, 5.447], [4.091, 5.314, 10.95], [0.922, 7.451, 7.216], [4.428, 9.574, 15.043], [3.355, 0.189, 15.395], [9.201, 5.213, 7.864], [1.409, 5.411, 11.72], [5.267, 5.525, 9.864], [3.167, 1.871, 7.315], [7.318, 8.254, 5.981], [9.695, 2.441, 22.425], [8.34, 9.445, 23.885], [3.089, 5.94, 23.895], [8.34, 5.94, 23.886], [9.708, 5.94, 22.418], [7.038, 4.188, 23.524], [9.708, 9.442, 22.416], [9.457, 5.975, 20.252], [3.847, 1.258, 17.997], [6.672, 7.697, 18.1], [1.793, 7.69, 23.525], [7.045, 7.691, 23.516], [4.16, 7.607, 18.417], [8.281, 0.705, 21.935], [5.89, 2.443, 23.953], [0.158, 3.877, 16.58], [8.049, 7.653, 19.822], [3.032, 4.183, 21.944], [6.972, 3.764, 17.908], [1.785, 0.693, 23.532], [6.855, 2.519, 20.079], [4.205, 2.39, 20.297], [6.964, 5.825, 19.85], [7.883, 0.431, 15.887], [5.462, 9.372, 18.556], [0.637, 2.441, 23.954], [5.56, 4.188, 22.14], [5.403, 2.457, 18.671], [2.703, 4.194, 19.777], [4.455, 5.941, 22.422], [0.312, 4.188, 22.142], [5.9, 5.946, 23.945], [10.205, 9.632, 16.418], [9.318, 2.377, 20.288], [3.044, 7.693, 21.94], [5.559, 0.695, 22.14], [4.443, 2.442, 22.431], [1.495, 0.494, 17.98], [2.679, 0.876, 19.781], [4.166, 5.95, 20.345], [5.901, 9.439, 23.946], [9.355, 7.781, 18.253], [5.57, 7.692, 22.128], [9.126, 0.392, 18.262], [7.038, 0.694, 23.523], [4.307, 4.218, 18.409], [4.455, 9.442, 22.424], [0.252, 9.515, 18.682], [3.081, 2.444, 23.913], [2.759, 7.775, 19.866], [8.282, 4.182, 21.936], [8.275, 4.047, 19.778], [0.648, 5.944, 23.949], [4.178, 9.571, 20.112], [3.089, 9.444, 23.896], [1.673, 2.532, 19.945], [0.311, 0.695, 22.141], [3.03, 0.704, 21.945], [5.332, 5.971, 18.712], [5.926, 5.668, 16.636], [1.787, 4.188, 23.531], [8.332, 2.443, 23.904], [1.653, 9.581, 20.148], [0.322, 7.692, 22.132], [6.387, 0.675, 18.391], [8.295, 7.693, 21.931], [7.958, 0.742, 19.884], [0.271, 6.075, 18.615], [9.433, 9.415, 20.295], [0.647, 9.438, 23.947], [1.515, 4.522, 17.98], [1.685, 5.976, 20.083], [2.592, 5.889, 10.708], [2.526, 1.261, 16.598], [0.47, 6.712, 11.954], [1.371, 7.831, 18.338], [8.009, 8.095, 15.459], [5.943, 6.982, 14.381], [8.197, 4.835, 15.579], [6.405, 7.452, 16.164], [4.661, 6.232, 12.225], [6.138, 3.154, 15.549], [6.686, 2.15, 13.917], [6.9, 9.335, 20.017], [9.612, 7.807, 16.344], [5.187, 8.943, 16.394], [5.063, 2.661, 13.196], [7.46, 9.692, 14.608], [1.538, 3.255, 13.914], [5.08, 2.422, 11.327], [5.702, 10.053, 14.165], [1.911, 2.868, 15.749], [4.18, 6.516, 14.029]]}, "structure_after_r2SCAN": {"cell_angstrom": [10.5, 10.5, 29.0], "elements": "O Si O O O O Si O O O Si O O O Si O O Si O Si O Si O O O Si O Si Si O Si Si O O O O Si O O O O O Si O O O O O Si Si Si Si O O O O O O O O Si O O Si Si Si O O Si O Si O Hf O O O Hf Hf Hf O O O Hf Hf O O O Hf Hf O O Hf O O O O Hf O O Hf Hf Hf O O O O O O Hf O Hf O O O O O Hf O Hf Hf O Hf O Hf O O O O O O Hf O Hf O O O O O Hf Hf O O O O O Ga O O O O O Ga O O Te O Ga O O Ga Ga Ga O O Te", "tags": "101011110110010110111010100010111101110000100001001010100100000101101100222222211122122112121111122112221122211121212121212121212211221212111211111111111111111111111", "positions_angstrom": [[10.336, 4.167, 14.39], [9.276, 6.598, 8.763], [4.734, 1.123, 10.226], [2.996, 5.014, 5.046], [8.977, 2.894, 10.001], [8.891, 8.382, 11.825], [6.906, 4.48, 16.344], [0.236, 10.198, 12.204], [1.563, 6.036, 6.777], [8.894, 6.271, 10.316], [1.272, 0.876, 11.835], [9.256, 2.443, 7.33], [2.486, 1.594, 8.77], [8.363, 10.526, 13.192], [8.118, 1.306, 7.219], [2.537, 0.174, 11.142], [3.946, 3.78, 11.17], [5.619, 5.34, 8.317], [3.664, 8.446, 14.164], [3.318, 0.569, 9.778], [9.511, 4.584, 18.134], [3.418, 9.474, 7.3], [7.847, 3.747, 13.28], [8.483, 7.932, 8.244], [6.923, 2.134, 11.296], [4.455, 5.193, 5.749], [5.246, 6.572, 5.386], [1.819, 4.564, 6.113], [9.279, 0.718, 16.585], [4.248, 5.209, 7.407], [8.863, 4.77, 14.008], [0.074, 3.138, 10.088], [2.105, 4.927, 13.071], [0.036, 6.373, 16.38], [0.328, 7.123, 8.709], [8.855, 6.068, 13.071], [9.165, 9.971, 11.926], [0.436, 4.313, 11.144], [0.644, 3.569, 8.617], [4.739, 2.2, 7.463], [10.146, 8.079, 6.335], [4.772, 8.794, 6.724], [9.403, 6.87, 11.745], [6.522, 4.073, 7.798], [7.016, 1.912, 6.185], [3.622, 9.763, 8.903], [6.17, 6.789, 7.845], [8.681, 0.27, 10.609], [5.922, 2.996, 6.707], [5.887, 7.631, 6.471], [7.931, 1.635, 10.128], [8.675, 8.676, 6.819], [1.621, 1.775, 13.117], [8.685, 10.321, 6.868], [0.646, 1.782, 10.669], [0.257, 4.085, 6.01], [2.465, 3.141, 6.634], [9.881, 2.192, 16.35], [2.119, 8.528, 7.153], [7.323, 1.287, 8.634], [10.026, 3.853, 7.464], [3.101, 0.407, 6.567], [5.366, 3.873, 5.447], [4.119, 5.337, 10.955], [0.922, 7.451, 7.216], [4.457, 9.695, 14.97], [3.364, 0.282, 15.356], [9.201, 5.213, 7.864], [1.436, 5.469, 11.672], [5.299, 5.509, 9.869], [3.167, 1.871, 7.315], [7.318, 8.254, 5.981], [9.678, 2.639, 22.368], [8.323, 9.642, 23.829], [3.072, 6.138, 23.839], [8.323, 6.138, 23.83], [9.691, 6.137, 22.362], [7.021, 4.386, 23.468], [9.691, 9.64, 22.36], [9.457, 6.174, 20.193], [3.876, 1.409, 17.94], [6.682, 7.884, 18.052], [1.776, 7.888, 23.469], [7.028, 7.889, 23.46], [4.163, 7.809, 18.372], [8.264, 0.902, 21.878], [5.873, 2.64, 23.897], [0.17, 4.04, 16.529], [8.056, 7.844, 19.758], [3.015, 4.381, 21.888], [7.025, 3.888, 17.851], [1.768, 0.89, 23.476], [6.847, 2.707, 20.038], [4.202, 2.576, 20.236], [6.964, 6.004, 19.785], [7.866, 0.547, 15.864], [5.467, 9.572, 18.499], [0.62, 2.639, 23.898], [5.544, 4.386, 22.084], [5.414, 2.639, 18.618], [2.715, 4.383, 19.711], [4.438, 6.139, 22.366], [0.295, 4.386, 22.086], [5.883, 6.144, 23.888], [10.22, 9.817, 16.373], [9.314, 2.566, 20.228], [3.027, 7.891, 21.884], [5.542, 0.893, 22.084], [4.426, 2.64, 22.375], [1.505, 0.674, 17.929], [2.678, 1.062, 19.727], [4.164, 6.145, 20.286], [5.884, 9.637, 23.89], [9.365, 7.955, 18.185], [5.553, 7.89, 22.072], [9.136, 0.573, 18.214], [7.021, 0.891, 23.467], [4.339, 4.411, 18.352], [4.438, 9.64, 22.368], [0.254, 9.699, 18.63], [3.064, 2.642, 23.857], [2.755, 7.974, 19.811], [8.265, 4.38, 21.88], [8.276, 4.228, 19.719], [0.631, 6.142, 23.893], [4.175, 9.768, 20.059], [3.072, 9.642, 23.84], [1.681, 2.724, 19.889], [0.294, 0.893, 22.085], [3.013, 0.902, 21.889], [5.337, 6.176, 18.662], [5.996, 5.82, 16.609], [1.77, 4.386, 23.475], [8.315, 2.64, 23.848], [1.641, 9.773, 20.105], [0.305, 7.889, 22.075], [6.406, 0.862, 18.345], [8.278, 7.891, 21.875], [7.953, 0.931, 19.827], [0.283, 6.249, 18.559], [9.425, 9.594, 20.238], [0.63, 9.636, 23.891], [1.541, 4.702, 17.918], [1.686, 6.161, 20.026], [2.626, 5.894, 10.648], [2.557, 1.389, 16.54], [0.516, 6.784, 11.885], [1.376, 8.02, 18.289], [8.051, 8.231, 15.411], [5.99, 7.085, 14.342], [8.265, 4.947, 15.559], [6.453, 7.601, 16.115], [4.659, 6.318, 12.202], [6.165, 3.323, 15.487], [6.758, 2.288, 13.896], [6.886, 9.514, 19.963], [9.664, 7.982, 16.281], [5.227, 9.078, 16.322], [5.102, 2.665, 13.201], [7.477, 9.82, 14.559], [1.568, 3.365, 13.884], [5.106, 2.425, 11.337], [5.73, 10.193, 14.1], [1.913, 2.989, 15.723], [4.236, 6.625, 14.005]]}, "run_times": ["melt and quench of 2 cells with the learned potential PET-MAD, 64 runs (165 atoms): 2,039 to 6,008 s each on 4 vCPUs (AMD EPYC, Intel Xeon).", "r²SCAN relaxation, 128 runs (165 atoms): 120 to 684 s each on 16 vCPUs (AMD EPYC, Intel Xeon).", "HSE06 single point, 4 runs (165 atoms): 611 to 783 s each on 16 vCPUs (AMD EPYC)."]}